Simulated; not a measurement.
{"formula": "K3ScSb2", "space_group": "Ibam", "property": "spin–orbit splittings at the band edges", "method": {"name": "r²SCAN with spin–orbit coupling", "program": "dft", "known_error": "In our tests on 11 semiconductors with no atom heavier than tellurium, r²SCAN's split-off energies were typically 5% under the measured ones (in Carrier and Wei, arXiv:cond-mat/0403409), while its gaps are usually too narrow, and its spin splittings have had only one test against measurement (Sakano et al., arXiv:1205.3005)."}, "notes": ["The bands, and so the gap, were made self-consistent with spin–orbit coupling, with no atom moved.", "The crystal has an inversion, which with time reversal keeps every level twofold, so no band's spins are split.", "Coordinates of k are in the reciprocal axes of the conventional cell.", "The remaining notes are on the crystal's structure and ground state.", "The gap in r²SCAN+rVV10 is typically 20 to 30% too narrow, by our tests."], "values": {"r²SCAN_gap_without_the_coupling_eV": 1.35, "r²SCAN_gap_with_the_coupling_eV": 1.32, "valence_top_at": "zone-boundary point k = (0, 1, 0)", "conduction_bottom_at": "zone-boundary point k = (0, 1, 0)", "valence_spin_splitting_meV": 0, "valence_spin_splitting_coefficient_α_eV_Å": 0, "conduction_spin_splitting_meV": 0, "conduction_spin_splitting_coefficient_α_eV_Å": 0}, "structure": {"cell": {"a": 8.259, "b": 15.762, "c": 7.222}, "sites": [["K", "4a", 0, 0, 0.25], ["K", "8j", 0.2102, 0.3168, 0], ["Sc", "4b", 0.5, 0, 0.25], ["Sb", "8j", 0.1934, 0.5998, 0]], "relaxed_in": "r²SCAN+rVV10", "starting_structure": "a calculated one from the Alexandria database"}, "ground_state": {"method": "r²SCAN+rVV10", "program": "dft", "energy_above_hull_meV_per_atom": 0, "magnetic_order": "none"}, "notes_on_the_results": {"notes": ["Without the coupling, neither edge is a threefold level that lies clear of the other bands, so no split-off energy is given."]}, "run_times": {"this_property": ["r²SCAN single point, 2 runs (12 atoms): 13 s (24 k-points) and 19 s (75 k-points) on 4 vCPUs (Intel Xeon).", "r²SCAN single point with band energies (12 atoms, 24 k-points, bands at 48 k-points): 7 s on 16 vCPUs (AMD EPYC).", "r²SCAN single point with band energies (12 atoms, 24 k-points, bands at 20 k-points): 22 s on 4 vCPUs (Intel Xeon).", "r²SCAN+SOC single point with band energies (12 atoms, 24 k-points, with a search for the band edges over many further k-points): 14 s on 16 vCPUs (AMD EPYC).", "Together these used 9.2 vCPU-minutes."]}}